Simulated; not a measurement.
{"formula": "Y2Mg3Au4", "space_group": "P-3m1", "property": "Bader charges", "method": {"name": "r²SCAN, with Bader's analysis of the density", "program": "our DFT code", "known_error": "In our tests on over 100 crystals, our DFT code's and VASP's mean charges of an element differed by 0.01 e in the median, and by about 0.3 e at most, in perchlorates, where our DFT code's match a calculation with all the electrons."}, "notes": ["Sites are numbered by element in the order of the structure's list, and are given only where an element's atoms differ by 0.05 e or more.", "A Bader charge is not an oxidation state: in a salt it's usually smaller, and in an alloy it also counts how the atoms share the space.", "Our own script averages the atoms' charges, and gives any maximum of the density on a bond between two like atoms of a non-metal or metalloid to those atoms.", "Electrons between the atoms, as in an electride, count as an atom's unless the density has a maximum there.", "The values leave out spin–orbit coupling."], "structure": {"cell": {"a": 4.695, "c": 9.9}, "sites": [["Y", "2d", "1/3", "2/3", 0.2181], ["Mg", "1a", 0, 0, 0], ["Mg", "2d", "1/3", "2/3", 0.5757], ["Au", "2c", 0, 0, 0.3603], ["Au", "2d", "1/3", "2/3", 0.9198]], "relaxed_in": "r²SCAN", "starting_structure": "a calculated one from the Alexandria database"}, "values": {"mean_charges_e": {"Y": 1.75, "Mg": 1.47, "Au": -1.98}, "charges_of_unlike_sites_e": {"Mg1": 1.56, "Mg2": 1.43, "Au1": -2.29, "Au2": -1.66}, "mean_basin_volumes_Å3": {"Y": 15.5, "Mg": 7.4, "Au": 34.0}}, "ground_state": {"method": "r²SCAN", "program": "our DFT code", "energy_above_hull_meV_per_atom": 57, "magnetic_order": "none"}, "run_times": {"this_property": ["Our DFT code, r²SCAN single point with Bader charges (9 atoms, 540 k-points): 20 s on 4 vCPUs (AMD EPYC)."]}}